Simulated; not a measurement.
{"formula": "Ca2NiZn3Ga4", "space_group": "P-4m2", "property": "orbital make-up of the electronic states", "method": {"name": "r²SCAN, with Löwdin's projections of the states", "program": "our DFT code", "known_error": "In our tests on 61 crystals, our DFT code and VASP agreed within 0.05 eV on a centre and 1 point on a share nine times in ten, but another choice of orbitals often changes a share by 10 to 60% of itself, and typically moves a centre by 0.1 eV, or by 0.3 for an early metal's d and 0.7 for a metal's p."}, "notes": ["Our DFT code projects the states on free atoms' orbitals, made orthogonal by Löwdin's method, and our own script averages over energy, so counts and shares are approximate.", "A shell's centre is the mean energy of the middle 80% of its filled states, over all its element's atoms, and its marks are the means around their 10% and 90% points. Its count includes its share of the bonds, so a formally empty shell has one too.", "In our tests against measurement (in arXiv:1505.05245 and arXiv:2007.11150), r²SCAN put the d states of Zn and Cd 1.6 to 3.2 eV too high.", "Energies are from the Fermi level, and states are counted down to −12 eV, or −17 for Zn 3d, Ga 4s and Ga 4p. A shell may have gaps between its marks, so its centre is a mean and needn't be a level. Weight in a distant band can pull a mark far out, and the centre too.", "Densities of states are of both spins, and are converged to about 5%, except beside narrow peaks and in dips. Those at the Fermi level are averaged over about 0.1 eV, so beside a steep edge they take in its tail.", "The rest of the states lies in shells that aren't named, such as most elements' outer s, or in no orbital, as between the atoms. Most metals' empty p shells aren't projected on, so their neighbours' counts and shares take in part of that weight.", "The empty d shell of Ca is projected on for the shares, and not for the counts.", "The d shell of Ca is wide enough to take in part of the neighbours' states, so its weight at the Fermi level can be too high."], "structure": {"cell": {"a": 4.165, "c": 10.501}, "sites": [["Ca", "2g", 0, 0.5, 0.2412], ["Ni", "1a", 0, 0, 0], ["Zn", "1b", 0.5, 0.5, 0], ["Zn", "2g", 0, 0.5, 0.642], ["Ga", "1c", 0.5, 0.5, 0.5], ["Ga", "1d", 0, 0, 0.5], ["Ga", "2g", 0, 0.5, 0.8782]], "relaxed_in": "r²SCAN", "starting_structure": "a calculated one from the Alexandria database"}, "values": {"filled_shells": {"Ni 3d": {"electrons_per_atom": 8.9, "centre_eV": -1.66, "lower_mark_eV": -2.6, "upper_mark_eV": -0.7}, "Zn 3d": {"electrons_per_atom": 9.9, "centre_eV": -7.66, "lower_mark_eV": -8.0, "upper_mark_eV": -7.3}, "Ga 4s": {"electrons_per_atom": 1.5, "centre_eV": -6.46, "lower_mark_eV": -9.3, "upper_mark_eV": -2.2}, "Ga 4p": {"electrons_per_atom": 3.0, "centre_eV": -2.76, "lower_mark_eV": -7.1, "upper_mark_eV": -0.5}}, "states_at_the_fermi_level_per_eV_per_atom": 0.41, "mean_states_per_eV_per_atom_in_ranges_from_the_fermi_level": {"−1.5 to 0 eV": 0.59, "−0.3 to 0 eV": 0.45, "0 to 0.3 eV": 0.4, "0 to 1.5 eV": 0.32}, "shares_at_the_fermi_level_percent": {"Ga 4p": 44, "Ca 3d": 20, "Ni 3d": 18, "Ga 4s": 6, "Zn 3d": 1, "the rest": 12}, "states_at_the_fermi_level_per_eV_per_atom_of_its_element": {"Ca 3d": 0.4, "Ni 3d": 0.73, "Zn 3d": 0.015, "Ga 4s": 0.057, "Ga 4p": 0.45}}, "ground_state": {"method": "r²SCAN", "program": "our DFT code", "energy_above_hull_meV_per_atom": 69, "magnetic_order": "none"}, "notes_on_the_results": {"notes": ["Within 1.5 eV of the Fermi level the density of states, per eV and atom and averaged over about 0.1 eV, is highest (0.97) at −1.45 eV. It stays above half of that from −2.43 to −0.78 eV, which reaches beyond those 1.5 eV. Within 1.5 eV of the Fermi level it is lowest (0.22) at the upper end of that range."]}, "run_times": {"this_property": ["Our DFT code, r²SCAN single point with density of states, 2 runs (10 atoms, 324 k-points, 1,792-point k-mesh for the density of states): 34 to 39 s each on 16 vCPUs (AMD EPYC).", "Of these, the runs added for the analysis of the shells (methods run: r²SCAN) used 10 vCPU-minutes.", "Of these, the runs added for the analysis of the Fermi level (methods run: r²SCAN) used 9.1 vCPU-minutes.", "A calculation may also rest on runs that weren't added for it."]}}